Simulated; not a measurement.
{"formula": "C14H16MnN2O6", "space_group": "P2_1/c", "property": "band gap and magnetic moments under pressure", "method": {"name": "r²SCAN+rVV10, from cells of slightly less and more volume with the shape and atoms relaxed, at 0 K", "program": "dft", "known_error": "In our tests of r²SCAN on nine mostly stiff crystals without moments, the gap's dE/d ln V was on average 1.0 eV from the measured one and its dE/dP 7 meV per GPa, though a soft crystal's error per GPa can be many times that, and those tests say nothing of a magnet's slopes."}, "notes": ["Its molecules, chains or layers are only weakly bound to one another, so the modulus, and any slope per GPa, is rough.", "The remaining notes are on the crystal's structure and ground state.", "Without a U, the gap in r²SCAN+rVV10 of a compound with moments on an open d shell can be several times too narrow.", "r²SCAN+rVV10 can choose the wrong magnetic order, or give one to a crystal that really has none."], "caution": "The crystal's structure or ground state is in some doubt; see the notes after the results.", "values": {"gap_slope_with_pressure_meV_per_GPa": -98.7, "gap_slope_with_log_volume_eV": 1.62, "least_direct_gap_slope_with_log_volume_eV": 1.25, "log_moment_slope_with_log_volume": -0.02, "hydrostatic_bulk_modulus_GPa": 16.4}, "structure": {"cell": {"a": 9.193, "b": 8.49, "c": 11.114, "beta": 124.5}, "sites": [["N", "4e", 0.2694, 0.0688, 0.0575], ["H", "4e", 0.0209, 0.1588, 0.2055], ["H", "4e", 0.0903, -0.0085, 0.2908], ["H", "4e", 0.1751, 0.0469, 0.6357], ["H", "4e", 0.1668, 0.1742, 0.8582], ["H", "4e", 0.2714, 0.7039, 0.3365], ["H", "4e", 0.3025, 0.0409, 0.563], ["H", "4e", 0.394, 0.5319, 0.7613], ["H", "4e", 0.4567, 0.2295, 0.4194], ["Mn", "2a", 0, 0, 0], ["C", "4e", 0.1428, 0.664, 0.0215], ["C", "4e", 0.2599, 0.5289, 0.1201], ["C", "4e", 0.287, 0.151, 0.964], ["C", "4e", 0.4, 0.666, 0.3657], ["C", "4e", 0.4161, 0.5791, 0.267], ["C", "4e", 0.4149, 0.0349, 0.1891], ["C", "4e", 0.4496, 0.2034, -0.0011], ["O", "4e", 0.0909, 0.0642, 0.2217], ["O", "4e", 0.093, 0.6622, 0.8897], ["O", "4e", 0.0995, 0.733, 0.5769]], "relaxed_in": "r²SCAN+rVV10", "starting_structure": "a measured one from the Crystallography Open Database"}, "ground_state": {"method": "r²SCAN+rVV10", "program": "dft", "energy_above_hull_meV_per_atom": 150, "band_gap_eV": 1.69, "magnetic_order": "ferromagnetic", "kind_of_order_is_decided_in_this_method": false}, "notes_on_the_results": {"notes": ["With 2% less and more volume (steps of 0.02 in ln V), and the shape and atoms relaxed, in the same magnetic order, the pressure changes by +0.35 and −0.30 GPa, which is a bulk modulus of 16.4 GPa. Each 1% of volume changes a by 0.33%, b by 0.61% and c by 0.42%, and the angles too.", "The r²SCAN+rVV10 gap changes by −33 meV when squeezed and by +32 meV when stretched, so dE/d ln V is 1.62 eV and dE/dP is −98.7 meV per GPa.", "The least direct gap changes by −25 meV when squeezed and by +25 meV when stretched, so its dE/d ln V is 1.25 eV and its dE/dP is −76.4 meV per GPa.", "The integral of the spin density's size, which is 0.13 μB per atom, changes by +0.03% when squeezed and by −0.03% when stretched, so d ln m/d ln V is −0.02. The net moment doesn't change.", "The remaining notes are on the crystal's structure and ground state.", "The magnetic order is undecided, since the lowest states are too close to rank with confidence."]}, "run_times": {"this_property": ["r²SCAN+rVV10 relaxation in a fixed cell, 7 runs (78 atoms, 60 k-points, spin-polarised): from 63 s (1 step) to 7.8 min (7 steps) on 16 vCPUs, summing to 26 min.", "r²SCAN+rVV10 single point with band energies, 3 runs (78 atoms, 60 k-points, spin-polarised): from 77 s to 94 s (both of those: bands at 43 k-points) on 16 vCPUs (Intel Xeon), summing to 4.3 min.", "Together these used 8.0 vCPU-hours."]}}